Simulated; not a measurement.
{"material": "CuS₂ on diamond(001)", "family": "contacts to diamond", "design": {"semiconductor": "diamond", "face": "(001)", "contact": "CuS2", "termination": null}, "name": "CuS₂ on diamond(001)", "semiconductor": "diamond", "semiconductor_face": "(001)", "contact": "CuS2", "contact_structure": "relaxed from COD 9000742", "contact_space_group": "Pa-3", "spin": "none, so any magnetic order is left out", "terminating_element": null, "segregated_element": null, "method": "Periodic cells of alternating semiconductor and contact, each with two interfaces and its own orientation of the contact, which takes the strain. The learned potential PET-MAD chose each cell's endings and arrangement. Our DFT code then relaxed all but the semiconductor's middle in r²SCAN (PAW, 480 eV). A barrier joins r²SCAN's Fermi level to the bulk's HSE06 band edges through the electrostatic potential in that middle, with spin–orbit coupling in the valence edge. It and the interface energy are means of the cell's two interfaces. The interface energy is against the bulk semiconductor and the strained contact, whose strain energy is the learned potential's, at the chemical potentials given, which are in the middle of any range that is left free, and against the pure element for any added atoms. That with no reservoir has each cell at the potentials that favour it least, of those that the two crystals allow. A relaxation has settled once its forces are under 0.12 eV/Å and the next step promises under 0.03 eV, or once they are under 0.35 eV/Å and two steps have gained under 0.03 eV.", "check_against_measurements": {"summary": "This method failed its comparison with measurements on such contacts. Against published hole barriers of 38 contacts on bare or terminated diamond, it was 0.62 eV off (root mean square), and 0.31 eV too high on average. The difference between two contacts or terminations was 0.66 eV off, which ties with the 0.67 eV of predicting none. Compounds and interface energies are unchecked. That comparison came before terminated faces were made to keep their order, and a rerun of most of those cases was no better. The calculated gap is 5.30 eV, against a measured 5.47 (as quoted by Baumann and Nemanich, Journal of Applied Physics 83, 2072, 1998). So these values are this method's, and aren't known to be a real contact's.", "properties": {}}, "notes": ["with one cell, the barrier is that of the arrangement found, and another search could give a different one", "every interface is clean and at 0 K; the search lets the outer 3 to 4 Å of each crystal mix, which for a reactive metal can take up most or all of the contact, as that may be only 11 Å thick", "the search is short and can miss the lowest arrangement, and the barriers have no image lowering or band bending", "the k-mesh is shifted to leave out the zone's centre, so states at a band's very edge aren't sampled; a negative barrier means that the Fermi level lies in the band, and its size is rough", "VASP supplied the band edges' small steps from the k-mesh to the true extrema, and the spin–orbit shift"], "electron_barrier_eV": 4.07, "hole_barrier_eV": 1.23, "hse06_band_gap_eV": 5.3, "interface_energy_J_per_m2": 3.86, "interface_energy_with_no_reservoir_J_per_m2": 3.93, "values_are": "means over the cells", "cells_without_a_result": 0, "barrier_standard_error_eV": 0.14, "barrier_standard_error_is": "from the 0.14 eV by which such a contact's cells usually scatter", "chemical_potentials_against_the_elements_eV": {"C": 0.0, "Cu": -0.28, "S": -0.14}, "cells": [{"contact_face": "(100)", "contact_strains_percent": [-2.7, -2.7], "area_angstrom2": 31.7, "formula": "C105Cu12S22", "electron_barrier_eV": 4.07, "hole_barrier_eV": 1.23, "interface_energy_J_per_m2": 3.86, "k_mesh": [6, 6, 1], "largest_force_eV_per_angstrom": 0.273, "relaxation_settled": true, "thickest_mixed_layer_angstrom": 0.0, "contact_atoms": 34, "contact_atoms_over_3.6_angstrom_from_the_semiconductors": 24, "structure_from_the_learned_potential": {"lattice_angstrom": [[2.518, 5.035, 0.0], [-5.035, 2.518, 0.0], [2.694, 0.249, 36.277]], "species": ["Cu", "Cu", "S", "S", "Cu", "Cu", "S", "S", "S", "C", "C", "C", "C", "C", "C", "C", "C", "C", "C", "C", "C", "C", "C", "C", "C", "C", "C", "C", "C", "C", "C", "C", "C", "C", "C", "C", "C", "C", "C", "C", "C", "C", "C", "C", "C", "C", "C", "C", "C", "C", "C", "C", "C", "C", "C", "C", "C", "C", "C", "C", "C", "C", "C", "C", "C", "C", "C", "C", "C", "C", "C", "C", "C", "C", "C", "C", "C", "C", "C", "C", "C", "C", "C", "C", "C", "C", "C", "C", "C", "C", "C", "C", "C", "C", "C", "C", "C", "C", "C", "C", "C", "C", "C", "C", "C", "C", "C", "C", "C", "C", "C", "C", "C", "C", "S", "S", "S", "Cu", "Cu", "S", "S", "Cu", "Cu", "S", "S", "S", "S", "Cu", "Cu", "S", "S", "S", "S", "Cu", "Cu", "S", "S", "S", "S"], "cartesian_positions_angstrom": [[0.172, 4.265, -12.946], [-3.57, 3.19, -12.855], [-1.898, 4.758, -12.078], [-0.364, 2.091, -12.079], [-1.351, 5.086, -9.836], [-1.191, 2.431, -9.825], [-3.508, 2.336, -9.697], [1.22, 2.551, -9.679], [1.106, 4.932, -9.596], [-3.758, 2.94, -7.962], [1.232, 5.06, -7.963], [-3.783, 4.608, -7.937], [-1.252, 4.556, -7.936], [-1.246, 2.967, -7.908], [-0.013, 0.051, -7.19], [-0.005, 4.986, -7.146], [-2.503, 4.938, -7.132], [-2.514, 2.605, -7.116], [-0.001, 2.523, -7.114], [-2.499, 6.278, -6.298], [-2.541, 1.271, -6.278], [-0.053, 1.269, -6.21], [0.062, 3.762, -6.189], [-2.526, 3.774, -6.137], [-1.263, 6.294, -5.379], [-1.283, 1.255, -5.348], [1.288, 3.774, -5.346], [-1.245, 3.771, -5.308], [-3.795, 3.777, -5.314], [-3.789, 2.511, -4.455], [1.263, 5.032, -4.454], [-1.249, 5.039, -4.454], [-1.263, 2.511, -4.442], [1.261, 2.518, -4.444], [0.0, 5.036, -3.561], [-2.518, 2.518, -3.561], [-2.518, 5.036, -3.561], [0.0, 0.0, -3.561], [0.0, 2.518, -3.561], [0.0, 6.294, -2.67], [-2.518, 3.777, -2.67], [-2.518, 6.294, -2.67], [0.0, 1.259, -2.67], [0.0, 3.777, -2.67], [1.259, 3.777, -1.78], [-1.259, 1.259, -1.78], [-1.259, 3.777, -1.78], [-1.259, 6.294, -1.78], [-3.777, 3.777, -1.78], [1.259, 5.036, -0.89], [-1.259, 2.518, -0.89], [-1.259, 5.036, -0.89], [-3.777, 2.518, -0.89], [1.259, 2.518, -0.89], [-2.518, 5.036, 0.0], [0.0, 0.0, 0.0], [0.0, 2.518, 0.0], [0.0, 5.036, 0.0], [-2.518, 2.518, 0.0], [-2.518, 6.294, 0.89], [0.0, 1.259, 0.89], [0.0, 3.777, 0.89], [-2.518, 1.259, 0.89], [-2.518, 3.777, 0.89], [-1.259, 3.777, 1.78], [-1.259, 6.294, 1.78], [-3.777, 3.777, 1.78], [1.259, 3.777, 1.78], [-1.259, 1.259, 1.78], [-1.259, 5.036, 2.67], [-3.777, 2.518, 2.67], [1.259, 2.518, 2.67], [1.259, 5.036, 2.67], [-1.259, 2.518, 2.67], [0.0, 2.518, 3.561], [0.0, 5.036, 3.561], [-2.518, 2.518, 3.561], [-2.518, 5.036, 3.561], [0.0, 0.0, 3.561], [-0.0, 3.778, 4.447], [-2.517, 1.26, 4.446], [-2.52, 3.773, 4.445], [-2.513, 6.294, 4.447], [-0.001, 1.26, 4.446], [-1.263, 3.78, 5.328], [-1.256, 6.295, 5.334], [-3.779, 3.78, 5.335], [-1.258, 1.255, 5.334], [1.262, 3.77, 5.332], [-1.258, 5.039, 6.216], [-1.256, 2.515, 6.216], [-3.779, 2.528, 6.226], [1.265, 5.02, 6.225], [-3.769, 5.037, 6.23], [-0.002, 5.015, 7.087], [-2.516, 2.535, 7.09], [0.002, 2.494, 7.121], [-2.508, 5.069, 7.12], [-5.034, 2.512, 7.151], [0.0, 6.285, 7.918], [-2.501, 3.845, 7.973], [-0.008, 3.723, 7.985], [-0.009, 1.233, 8.055], [-2.499, 6.315, 8.077], [-1.347, 1.261, 8.89], [-1.256, 3.774, 8.896], [-3.724, 3.781, 8.928], [-1.164, 6.305, 8.922], [1.21, 3.767, 8.949], [-1.702, 2.528, 9.686], [-3.298, 2.525, 9.716], [0.836, 5.046, 9.723], [-0.82, 5.023, 9.728], [1.252, 2.509, 9.737], [-3.573, 4.921, 11.362], [1.444, 5.276, 11.427], [-1.234, 4.952, 11.51], [-1.154, 2.543, 11.589], [-3.839, 2.528, 11.602], [-0.656, 2.514, 13.879], [-3.775, 2.41, 13.872], [0.372, 5.932, 14.652], [-3.473, 4.583, 14.686], [-1.184, 4.21, 14.9], [2.03, 4.341, 14.805], [0.837, 1.835, 16.951], [-2.414, 1.622, 16.939], [-0.894, 3.341, 17.552], [-2.125, 7.137, 17.553], [0.655, 5.052, 18.064], [-2.589, 4.878, 18.087], [-3.84, 2.351, 19.956], [-0.613, 2.55, 19.986], [-3.4, 4.604, 20.563], [0.383, 5.869, 20.507], [-1.135, 4.154, 21.136], [2.099, 4.352, 21.08], [0.791, 1.802, 22.979], [-2.424, 1.687, 23.275]]}, "structure_relaxed_in_r2scan": {"lattice_angstrom": [[2.518, 5.035, 0.0], [-5.035, 2.518, 0.0], [2.69, 0.3, 36.804]], "species": ["Cu", "Cu", "S", "S", "Cu", "Cu", "S", "S", "S", "C", "C", "C", "C", "C", "C", "C", "C", "C", "C", "C", "C", "C", "C", "C", "C", "C", "C", "C", "C", "C", "C", "C", "C", "C", "C", "C", "C", "C", "C", "C", "C", "C", "C", "C", "C", "C", "C", "C", "C", "C", "C", "C", "C", "C", "C", "C", "C", "C", "C", "C", "C", "C", "C", "C", "C", "C", "C", "C", "C", "C", "C", "C", "C", "C", "C", "C", "C", "C", "C", "C", "C", "C", "C", "C", "C", "C", "C", "C", "C", "C", "C", "C", "C", "C", "C", "C", "C", "C", "C", "C", "C", "C", "C", "C", "C", "C", "C", "C", "C", "C", "C", "C", "C", "C", "S", "S", "S", "Cu", "Cu", "S", "S", "Cu", "Cu", "S", "S", "S", "S", "Cu", "Cu", "S", "S", "S", "S", "Cu", "Cu", "S", "S", "S", "S"], "cartesian_positions_angstrom": [[0.097, 4.321, -13.015], [-3.611, 3.25, -13.03], [-1.969, 4.827, -12.138], [-0.437, 2.184, -12.079], [-1.374, 5.062, -9.859], [-1.171, 2.37, -9.821], [-3.471, 2.306, -9.681], [1.206, 2.482, -9.691], [1.13, 4.797, -9.618], [-3.758, 2.932, -7.951], [1.23, 5.082, -7.992], [-3.789, 4.61, -7.934], [-1.256, 4.548, -7.933], [-1.25, 2.976, -7.923], [-0.02, 0.047, -7.187], [0.002, 4.993, -7.157], [-2.513, 4.944, -7.138], [-2.52, 2.607, -7.117], [0.001, 2.525, -7.126], [-2.498, 6.278, -6.307], [-2.54, 1.275, -6.288], [-0.056, 1.274, -6.22], [0.062, 3.767, -6.204], [-2.526, 3.777, -6.14], [-1.261, 6.301, -5.381], [-1.284, 1.261, -5.35], [1.288, 3.774, -5.346], [-1.241, 3.774, -5.317], [-3.801, 3.783, -5.317], [-3.787, 2.519, -4.453], [1.262, 5.037, -4.455], [-1.252, 5.041, -4.457], [-1.263, 2.518, -4.443], [1.263, 2.52, -4.44], [0.0, 5.036, -3.561], [-2.518, 2.518, -3.561], [-2.518, 5.036, -3.561], [0.0, 0.0, -3.561], [0.0, 2.518, -3.561], [0.0, 6.294, -2.67], [-2.518, 3.777, -2.67], [-2.518, 6.294, -2.67], [0.0, 1.259, -2.67], [0.0, 3.777, -2.67], [1.259, 3.777, -1.78], [-1.259, 1.259, -1.78], [-1.259, 3.777, -1.78], [-1.259, 6.294, -1.78], [-3.777, 3.777, -1.78], [1.259, 5.036, -0.89], [-1.259, 2.518, -0.89], [-1.259, 5.036, -0.89], [-3.777, 2.518, -0.89], [1.259, 2.518, -0.89], [-2.518, 5.036, 0.0], [0.0, 0.0, 0.0], [0.0, 2.518, 0.0], [0.0, 5.036, 0.0], [-2.518, 2.518, 0.0], [-2.518, 6.294, 0.89], [0.0, 1.259, 0.89], [0.0, 3.777, 0.89], [-2.518, 1.259, 0.89], [-2.518, 3.777, 0.89], [-1.259, 3.777, 1.78], [-1.259, 6.294, 1.78], [-3.777, 3.777, 1.78], [1.259, 3.777, 1.78], [-1.259, 1.259, 1.78], [-1.259, 5.036, 2.67], [-3.777, 2.518, 2.67], [1.259, 2.518, 2.67], [1.259, 5.036, 2.67], [-1.259, 2.518, 2.67], [0.0, 2.518, 3.561], [0.0, 5.036, 3.561], [-2.518, 2.518, 3.561], [-2.518, 5.036, 3.561], [0.0, 0.0, 3.561], [-0.003, 3.778, 4.447], [-2.518, 1.259, 4.449], [-2.524, 3.772, 4.448], [-2.521, 6.296, 4.448], [-0.002, 1.259, 4.448], [-1.264, 3.778, 5.331], [-1.262, 6.296, 5.336], [-3.783, 3.776, 5.344], [-1.258, 1.254, 5.34], [1.256, 3.77, 5.337], [-1.267, 5.038, 6.219], [-1.258, 2.516, 6.22], [-3.783, 2.522, 6.234], [1.26, 5.019, 6.231], [-3.785, 5.036, 6.236], [-0.009, 5.016, 7.092], [-2.516, 2.53, 7.092], [-0.005, 2.49, 7.134], [-2.521, 5.066, 7.129], [-5.04, 2.512, 7.16], [-0.009, 6.286, 7.925], [-2.505, 3.834, 7.98], [-0.014, 3.725, 7.996], [-0.015, 1.232, 8.07], [-2.507, 6.314, 8.089], [-1.35, 1.253, 8.887], [-1.263, 3.774, 8.903], [-3.732, 3.782, 8.934], [-1.174, 6.294, 8.931], [1.207, 3.763, 8.959], [-1.718, 2.519, 9.695], [-3.298, 2.524, 9.715], [0.834, 5.051, 9.716], [-0.828, 5.017, 9.725], [1.217, 2.498, 9.762], [-3.46, 4.937, 11.376], [1.459, 5.318, 11.43], [-1.182, 4.958, 11.508], [-1.088, 2.561, 11.561], [-3.834, 2.502, 11.63], [-0.652, 2.584, 13.822], [-3.79, 2.488, 13.939], [0.392, 6.063, 14.817], [-3.5, 4.665, 14.725], [-1.223, 4.371, 14.612], [2.031, 4.435, 14.952], [0.854, 1.87, 17.01], [-2.357, 1.653, 17.163], [-0.841, 3.24, 17.95], [-2.151, 7.053, 17.286], [0.755, 5.049, 18.264], [-2.469, 4.902, 18.003], [-3.755, 2.372, 20.498], [-0.529, 2.544, 20.286], [-3.417, 4.519, 21.226], [0.41, 5.76, 20.6], [-1.116, 4.187, 21.387], [2.099, 4.367, 21.497], [0.732, 1.928, 23.467], [-2.518, 1.87, 23.975]]}}], "notes_on_the_results": {"notes": ["the search could add or remove atoms at the chemical potentials given, as if from a reservoir, and the interface energy includes what that gained; had the two crystals been their only source, with pure elements left over, the same cells would give 3.93 J/m², or less if those elements reacted in turn"]}, "run_times": ["structure search with the learned potential PET-MAD (139 atoms): 1,487 s on 16 vCPUs (AMD EPYC).", "r²SCAN relaxation in our DFT code (139 atoms): 277 s on 16 vCPUs (AMD EPYC).", "r²SCAN single point in our DFT code (139 atoms): 528 s on 16 vCPUs (AMD EPYC)."]}